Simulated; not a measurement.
{"material": "amorphous SiO₂/largely crystalline HfO₂ with an oxide layer of 75% Ac and 25% Ce", "family": "dipole layers between amorphous silica and largely crystalline hafnia", "design": {"dopant": "Ac", "codopant": "Ce", "share": 25}, "added_cations_1e14_per_cm2": {"Ac": 5.44, "Ce": 1.81}, "method": "Learned potentials made this structure. NEP89 quenched the two films, and PET-MAD relaxed them, and then, with every mass set to 25 u, melted the middle of the stack at 5000 K, held it at 3200 K for 4.5 ps, cooled it to 1400 K in 9 ps and then to 100 K, and relaxed it. r²SCAN at 500 eV (PAW, Γ point, dipole correction) then relaxed it for up to 12 steps, towards 0.12 eV/Å. Atoms tagged 0 stayed where the potentials put them, and those tagged 2 moved as one body. The undoped stacks' and crystalline oxides' values were calculated beforehand in the DFT code, with the same PAW files. A threshold shift is the vacuum step of a blank, which is the same stack with a layer of HfO₂, less this stack's.", "check_against_measurements": "This method missed its check: for six elements, differences between mean shifts were 0.32 V off, where 0.25 was allowed and predicting no change gives 0.44. That supports a large change's direction, and not its size. The other quantities are unchecked. No measured shift was compared for Ac. No measured shift was compared for Ce.", "limits": "There is no silicon channel, gate metal or fixed charge, and the layer was put at the interface by hand. The potentials have no explicit long-range electrostatics. PET-MAD's energies favour large dipoles more than r²SCAN's do, so it probably exaggerates differences between layers. The slab's free faces can set its gap. The melt's height is fixed by an assumed volume for each oxide, which the added thickness mostly repeats.", "note": "This is one small glass. Its step scatters from glass to glass by 0.6 to 1.2 V, depending on the layer, so only the mean of many is a prediction. A state's shares are as the DFT code divides it among the atoms, and another division would give other shares.", "zero_of_the_shifts": "The blank only adds HfO₂ to HfO₂, which should shift nothing, yet its vacuum step lies 0.26 ± 0.05 V from that of the stack with no layer, for an unknown cause. So the zero of these shifts is unsure by about that much, and those from the blank were mostly more negative than the measured ones.", "threshold_shift_of_all_cells_V": {"mean": -0.518, "standard_error": 0.067, "cells": 126, "mean_from_the_stack_with_no_layer": -0.249}, "r2SCAN": {"vacuum_step_hafnia_less_silica_eV": -0.617, "slab_gap_eV": 0.653, "highest_filled_state_shares": {"O": 0.94, "Si": 0.0, "Hf": 0.03, "Ac": 0.03, "Ce": 0.0}, "lowest_empty_state_shares": {"O": 0.04, "Si": 0.0, "Hf": 0.0, "Ac": 0.0, "Ce": 0.96}, "threshold_shift_V": -0.528, "largest_force_left_eV_per_angstrom": 0.086, "dopants": {"Ac": {"effective_coordination_number": 5.7, "oxygen_bond_angstrom": 2.545, "share_of_its_oxygens_on_Si": 0.59, "share_of_its_oxygens_on_Hf": 0.48}, "Ce": {"effective_coordination_number": 4.14, "oxygen_bond_angstrom": 2.186, "share_of_its_oxygens_on_Si": 0.78, "share_of_its_oxygens_on_Hf": 0.22}}, "Si_O_Si_bridges": 37, "oxygens_on_one_Si": 22, "O_O_bonds": 0}, "structure_from_the_learned_potentials": {"cell_angstrom": [10.5, 10.5, 30.0], "elements": "O O O O O O O O O Si O O Si Si O Si Si Si O O O O O O O Si O O O O O Si O O O O O O O O O O Si Si Si O Si O O O Si O O O Si Si O O Si Si Si O Si O Si Si O O Si O Si Si O Hf O O Hf Hf Hf O O Hf Hf O O O O Hf O O O O Hf Hf Hf Hf Hf O O O O Hf Hf O O O Hf O Hf O O O Hf Hf O O Hf O O Hf O Hf O O O Hf Hf O O O O O O Hf O O O O O O O O O O O O Ac Ac O Ce O O Ac Ac O O Ac O O O O O O Ce Ac", "tags": "011011101101010001010010001001110010000111001101111111010001000001001111211122121221111211221111112221122222122211212222221212211111221222121111111111111111111111111", "positions_angstrom": [[2.528, 2.356, 7.873], [3.835, 9.128, 9.372], [9.238, 10.114, 10.983], [9.384, 2.866, 5.6], [9.836, 5.263, 14.186], [8.979, 3.782, 12.064], [0.975, 3.454, 12.985], [5.701, 1.542, 8.258], [4.58, 1.913, 10.642], [2.318, 8.572, 9.67], [9.777, 0.232, 5.87], [0.309, 5.619, 11.715], [1.121, 2.605, 8.647], [10.23, 4.51, 12.844], [4.651, 5.591, 5.33], [5.046, 5.304, 8.484], [5.757, 1.38, 6.645], [10.082, 9.388, 9.8], [10.267, 6.33, 7.686], [6.457, 3.501, 12.574], [6.161, 8.542, 7.988], [0.676, 4.146, 8.49], [2.336, 0.187, 16.221], [8.3, 8.687, 6.318], [2.06, 7.514, 8.471], [2.782, 2.344, 6.254], [2.587, 0.413, 13.335], [6.246, 7.569, 5.545], [6.214, 5.723, 7.453], [10.108, 7.8, 10.139], [1.186, 9.754, 9.694], [9.618, 6.498, 10.96], [2.756, 3.814, 5.566], [6.211, 10.37, 6.171], [7.209, 2.362, 10.386], [10.495, 1.789, 7.805], [9.468, 9.701, 8.324], [2.093, 6.323, 6.161], [4.251, 1.66, 6.032], [5.942, 8.535, 10.696], [1.429, 2.443, 10.217], [3.309, 5.747, 12.183], [6.706, 8.83, 6.491], [8.045, 3.649, 6.186], [2.821, 7.277, 12.534], [5.393, 0.266, 18.946], [3.29, 5.213, 6.149], [5.93, 8.137, 14.985], [9.38, 9.776, 13.733], [4.801, 6.636, 9.372], [5.329, 3.016, 13.661], [5.418, 4.036, 9.409], [5.245, 4.237, 14.734], [8.589, 6.94, 12.095], [1.117, 7.121, 7.2], [7.75, 2.767, 11.879], [1.428, 1.684, 5.605], [7.371, 4.934, 5.358], [9.78, 4.975, 8.452], [8.515, 10.247, 12.453], [6.162, 5.963, 5.847], [6.855, 2.518, 6.21], [9.676, 9.382, 6.754], [8.59, 4.231, 7.626], [10.389, 1.69, 6.174], [5.243, 8.23, 9.307], [3.717, 4.89, 7.679], [0.492, 8.458, 6.508], [0.8, 0.256, 16.836], [9.084, 5.445, 9.829], [5.72, 2.428, 9.64], [6.689, 7.797, 16.376], [3.509, 9.043, 24.67], [1.405, 4.883, 17.145], [10.308, 0.114, 21.002], [0.038, 2.796, 20.504], [1.76, 2.642, 24.24], [1.761, 7.891, 24.237], [8.889, 1.708, 20.588], [7.012, 6.602, 24.606], [4.125, 8.171, 12.958], [3.509, 5.227, 23.139], [5.26, 7.89, 24.238], [7.866, 6.676, 16.005], [10.445, 5.577, 21.008], [4.485, 1.896, 16.853], [3.57, 7.165, 20.07], [0.014, 10.477, 23.139], [3.237, 4.799, 21.072], [7.036, 2.645, 20.299], [0.008, 3.793, 24.663], [5.259, 9.357, 22.85], [10.486, 9.603, 19.317], [3.403, 0.821, 18.032], [4.301, 8.954, 19.924], [8.077, 4.781, 16.888], [1.962, 3.216, 20.61], [6.121, 8.182, 19.876], [0.011, 6.603, 24.606], [3.512, 1.353, 24.612], [1.761, 4.106, 22.848], [8.718, 6.458, 20.431], [4.507, 3.862, 16.511], [8.763, 9.361, 22.846], [1.762, 1.38, 22.658], [8.764, 6.632, 22.652], [8.76, 2.64, 24.232], [0.011, 9.044, 24.664], [7.272, 9.622, 19.076], [7.008, 3.791, 24.659], [5.257, 1.378, 22.652], [7.012, 1.351, 24.603], [5.462, 1.518, 20.578], [1.794, 6.367, 20.509], [5.26, 6.629, 22.654], [7.839, 3.081, 15.882], [5.259, 2.641, 24.233], [8.76, 4.11, 22.845], [8.766, 1.381, 22.65], [0.01, 5.226, 23.137], [1.763, 6.628, 22.654], [7.011, 10.475, 23.137], [8.104, 5.733, 18.719], [3.51, 3.794, 24.665], [1.246, 0.731, 18.389], [7.009, 5.226, 23.137], [3.51, 10.476, 23.143], [2.35, 3.436, 16.061], [1.665, 4.695, 19.17], [7.014, 0.152, 20.972], [8.81, 8.411, 19.677], [10.488, 1.214, 15.836], [1.763, 9.355, 22.846], [8.762, 7.893, 24.234], [3.753, 10.485, 21.02], [3.51, 6.602, 24.609], [0.011, 1.352, 24.609], [5.258, 4.108, 22.843], [1.015, 8.014, 19.797], [7.011, 9.042, 24.663], [3.53, 5.47, 17.206], [7.03, 9.643, 12.682], [3.52, 2.262, 19.66], [7.323, 9.193, 17.034], [3.453, 9.29, 18.148], [10.0, 4.477, 17.124], [5.453, 5.652, 19.457], [10.157, 7.527, 14.805], [7.133, 5.512, 21.094], [2.692, 3.786, 11.375], [8.784, 0.522, 18.903], [0.035, 9.368, 17.147], [7.887, 0.94, 15.405], [4.691, 0.023, 12.194], [1.833, 7.42, 13.807], [5.542, 7.244, 17.361], [6.336, 7.202, 12.72], [5.725, 1.511, 14.105], [3.787, 2.89, 13.103], [2.265, 7.924, 11.142], [8.246, 1.404, 12.665], [6.106, 4.299, 17.591], [1.272, 6.727, 16.462], [1.898, 1.861, 14.434], [3.428, 7.78, 16.127]]}, "structure_after_r2SCAN": {"cell_angstrom": [10.5, 10.5, 30.0], "elements": "O O O O O O O O O Si O O Si Si O Si Si Si O O O O O O O Si O O O O O Si O O O O O O O O O O Si Si Si O Si O O O Si O O O Si Si O O Si Si Si O Si O Si Si O O Si O Si Si O Hf O O Hf Hf Hf O O Hf Hf O O O O Hf O O O O Hf Hf Hf Hf Hf O O O O Hf Hf O O O Hf O Hf O O O Hf Hf O O Hf O O Hf O Hf O O O Hf Hf O O O O O O Hf O O O O O O O O O O O O Ac Ac O Ce O O Ac Ac O O Ac O O O O O O Ce Ac", "tags": "011011101101010001010010001001110010000111001101111111010001000001001111211122121221111211221111112221122222122211212222221212211111221222121111111111111111111111111", "positions_angstrom": [[2.528, 2.356, 7.873], [3.876, 9.094, 9.437], [9.279, 10.004, 10.95], [9.384, 2.866, 5.6], [10.033, 4.933, 14.063], [9.187, 3.54, 11.88], [1.206, 3.27, 12.8], [5.701, 1.542, 8.258], [4.623, 1.926, 10.619], [2.35, 8.529, 9.688], [9.777, 0.232, 5.87], [0.443, 5.456, 11.583], [1.121, 2.605, 8.647], [10.422, 4.29, 12.676], [4.651, 5.591, 5.33], [5.046, 5.304, 8.484], [5.757, 1.38, 6.645], [10.126, 9.315, 9.771], [10.267, 6.33, 7.686], [6.626, 3.417, 12.519], [6.161, 8.542, 7.988], [0.676, 4.146, 8.49], [2.384, -0.165, 16.033], [8.3, 8.687, 6.318], [2.06, 7.514, 8.471], [2.782, 2.344, 6.254], [2.656, 0.304, 13.081], [6.246, 7.569, 5.545], [6.214, 5.723, 7.453], [10.178, 7.723, 10.092], [1.223, 9.711, 9.69], [9.749, 6.42, 10.954], [2.756, 3.814, 5.566], [6.211, 10.37, 6.171], [7.273, 2.3, 10.305], [10.495, 1.789, 7.805], [9.468, 9.701, 8.324], [2.093, 6.323, 6.161], [4.251, 1.66, 6.032], [6.091, 8.513, 10.648], [1.459, 2.398, 10.196], [3.486, 5.578, 11.976], [6.706, 8.83, 6.491], [8.045, 3.649, 6.186], [2.953, 7.087, 12.416], [5.444, -0.125, 18.764], [3.29, 5.213, 6.149], [5.965, 7.732, 14.858], [9.57, 9.706, 13.681], [4.832, 6.625, 9.387], [5.509, 2.872, 13.6], [5.442, 4.035, 9.407], [5.363, 4.08, 14.675], [8.826, 6.862, 12.179], [1.117, 7.121, 7.2], [7.878, 2.616, 11.806], [1.428, 1.684, 5.605], [7.371, 4.934, 5.358], [9.78, 4.975, 8.452], [8.618, 10.087, 12.44], [6.162, 5.963, 5.847], [6.855, 2.518, 6.21], [9.676, 9.382, 6.754], [8.59, 4.231, 7.626], [10.389, 1.69, 6.174], [5.29, 8.212, 9.321], [3.717, 4.89, 7.679], [0.492, 8.458, 6.508], [0.877, -0.075, 16.692], [9.078, 5.428, 9.832], [5.777, 2.427, 9.622], [6.778, 7.383, 16.217], [3.54, 8.612, 24.483], [1.426, 4.502, 16.974], [10.332, -0.318, 20.811], [0.058, 2.368, 20.342], [1.791, 2.212, 24.053], [1.792, 7.461, 24.05], [8.911, 1.29, 20.405], [7.043, 6.171, 24.419], [4.248, 8.0, 12.791], [3.54, 4.797, 22.952], [5.292, 7.46, 24.051], [7.99, 6.33, 15.793], [10.482, 5.159, 20.837], [4.461, 1.526, 16.667], [3.587, 6.781, 19.933], [0.045, 10.047, 22.952], [3.258, 4.385, 20.888], [7.063, 2.242, 20.135], [0.039, 3.362, 24.476], [5.29, 8.927, 22.663], [10.513, 9.184, 19.124], [3.478, 0.405, 17.876], [4.355, 8.533, 19.744], [8.142, 4.432, 16.697], [1.982, 2.809, 20.417], [6.171, 7.775, 19.707], [0.042, 6.173, 24.419], [3.543, 0.922, 24.425], [1.792, 3.676, 22.661], [8.774, 6.065, 20.251], [4.597, 3.494, 16.398], [8.794, 8.931, 22.659], [1.794, 0.949, 22.471], [8.795, 6.202, 22.465], [8.791, 2.21, 24.046], [0.042, 8.614, 24.477], [7.31, 9.214, 18.909], [7.039, 3.36, 24.472], [5.288, 0.948, 22.465], [7.043, 0.921, 24.416], [5.499, 1.116, 20.404], [1.823, 5.945, 20.315], [5.291, 6.199, 22.467], [7.928, 2.815, 15.603], [5.29, 2.21, 24.046], [8.791, 3.679, 22.658], [8.797, 0.951, 22.463], [0.041, 4.796, 22.951], [1.794, 6.198, 22.467], [7.042, 10.044, 22.95], [8.175, 5.367, 18.546], [3.542, 3.363, 24.478], [1.336, 0.332, 18.253], [7.041, 4.796, 22.95], [3.542, 10.045, 22.956], [2.396, 3.125, 15.817], [1.658, 4.268, 18.999], [7.059, -0.25, 20.794], [8.851, 8.026, 19.5], [10.595, 0.984, 15.769], [1.794, 8.925, 22.659], [8.793, 7.463, 24.047], [3.789, 10.052, 20.836], [3.541, 6.171, 24.422], [0.042, 0.921, 24.422], [5.289, 3.677, 22.656], [1.014, 7.576, 19.581], [7.042, 8.612, 24.476], [3.59, 5.006, 17.181], [7.183, 9.415, 12.768], [3.568, 1.85, 19.503], [7.375, 8.784, 16.884], [3.545, 8.872, 17.951], [10.043, 4.052, 16.988], [5.507, 5.23, 19.321], [10.248, 7.263, 14.655], [7.214, 5.093, 20.924], [2.914, 3.552, 11.332], [8.807, 0.137, 18.695], [0.06, 9.053, 16.936], [8.025, 0.606, 15.384], [4.884, -0.152, 12.137], [2.016, 7.106, 13.722], [5.682, 6.742, 17.201], [6.444, 6.948, 12.595], [5.85, 1.357, 14.006], [3.951, 2.771, 13.034], [2.276, 7.78, 11.103], [8.271, 1.233, 12.571], [6.211, 3.828, 17.449], [1.335, 6.331, 16.329], [1.917, 1.578, 14.337], [3.544, 7.326, 15.978]]}, "run_times": ["melt and quench of 2 cells with the learned potential PET-MAD, 64 runs (165 atoms): 2,107 to 7,137 s each on 4 vCPUs (AMD EPYC, Intel Xeon).", "r²SCAN relaxation, 128 runs (165 atoms): 450 to 18,720 s each on 16 vCPUs (AMD EPYC, Intel Xeon).", "HSE06 single point, 4 runs (165 atoms): 809 to 3,202 s each on 16 vCPUs (AMD EPYC, Intel Xeon)."]}